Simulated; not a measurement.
{"formula": "Ba2TeSe5", "space_group": "Cm", "property": "effective masses", "method": {"name": "r²SCAN+rVV10 without spin–orbit coupling or phonons, as the bare bands' conductivity masses, averaged over each edge's carriers at 300 K", "program": "The DFT code and BoltzTraP2 26.3.1", "known_error": "In our tests against HSE06 with spin–orbit coupling, r²SCAN's mean masses were 8% off for the electrons of 12 semiconductors and 13% off for the holes of nine, which were mostly too light."}, "notes": ["A carrier's mass is the harmonic mean over directions.", "The distance to the next band is the least at one k-point, among the states within 0.1 eV of the edge.", "Coordinates of k are in the reciprocal axes of the conventional cell.", "The remaining notes are on the crystal's structure and ground state.", "Without spin–orbit coupling, a narrow gap in r²SCAN+rVV10 of a compound of Sb, Te, Hg or Tl can be too wide as well as too narrow."], "values": {"electron_mass_mₑ": 0.29, "electron_masses_by_direction_mₑ": {"along c": 0.15, "along b": 0.3, "normal to the bc plane": 2.2}, "electron_density_of_states_mass_mₑ": 0.55, "effective_density_of_conduction_states_at_300_K_per_cm3": 1e+19, "conduction_bottom_at": "zone-boundary point k = (1, 0, 0)", "distance_to_the_next_conduction_band_eV": 0.2, "hole_mass_mₑ": 0.33, "hole_masses_by_direction_mₑ": {"along c": 0.19, "along b": 0.27, "normal to the bc plane": 3.5}, "hole_density_of_states_mass_mₑ": 1.1, "effective_density_of_valence_states_at_300_K_per_cm3": 3e+19, "valence_top_at": "Γ", "distance_to_the_next_valence_band_eV": 0.16}, "structure": {"cell": {"a": 11.495, "b": 7.514, "c": 7.654, "beta": 131.79}, "sites": [["Ba", "2a", 0, 0, 0], ["Ba", "2a", 0.5001, 0, 0.4848], ["Te", "2a", 0.1786, 0, 0.7179], ["Se", "2a", 0.6748, 0, 0.2388], ["Se", "4b", 0.2477, 0.257, 0.9993], ["Se", "4b", 0.2557, 0.2514, 0.5007]], "relaxed_in": "r²SCAN+rVV10", "starting_structure": "a calculated one from the Alexandria database"}, "ground_state": {"method": "r²SCAN+rVV10", "program": "dft", "energy_above_hull_meV_per_atom": 30, "magnetic_order": "none"}, "run_times": {"this_property": ["r²SCAN+rVV10 single point with band energies, 6 runs (8 atoms, 100 k-points): from 15 s (bands at 68 k-points) to 34 s (bands at 292 k-points) on 16 vCPUs (AMD EPYC), summing to 2.4 min.", "BoltzTraP2, band interpolation and Boltzmann transport (8 atoms, 4 bands, 712 irreducible k-points): 37 s on 4 vCPUs (AMD EPYC).", "Together these used 40 vCPU-minutes."]}}